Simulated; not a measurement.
{"property": "binding energies and charge levels of a defect pair", "host": "bixbyite Y₂O₃", "formula": "Y2O3", "space_group": "Ia-3", "defect": "Ca on a site of Y next to Ca on a site of Y", "symbol": "Ca_Y–Ca_Y", "method": "The defects' values and the gaps are calculated by DFT, and not measured. The main ones are the hybrid HSE06's, with PBE0's and r²SCAN's beside them where those were obtained. The program is the DFT code, a plane-wave PAW code, at 420 eV, with one mean-value k-point in each supercell. In every functional the cell is held at r²SCAN's lattice, and the host's sites and the distances between them are r²SCAN's. At each charge r²SCAN relaxed many starts in the small cell (sites, bonds made or broken, spins and random moves), and the best of those in the main cell. HSE06 then relaxed the best few at the charges that might be stable, with further starts where a carrier might settle on one atom. PBE0, whose gap is wider, relaxed HSE06's lowest states again. Charged cells have Kumagai and Oba's correction (Phys. Rev. B 89, 195205), by our own code, with the static permittivity. Band edges are the perfect crystal's in the same functional, a hybrid's from a coarse mesh plus r²SCAN's change to a fine one, and they aren't shifted to the measured gap. As a check of the size, r²SCAN's lowest structures were relaxed again in the large cell. There is no spin–orbit coupling, dispersion term or vibrational energy. Each run's spin is collinear and fixed. Open shells with no net spin were tried only on dangling bonds in a covalent crystal, or where some moments had turned over by themselves. Holes on separate anions were mostly tried only with parallel spins, so their net spin is undecided.", "known_error": "Against 60 measured levels of pairs, most of them in Si and none a deep one in an oxide, this method's HSE06 missed by 0.09 eV on average and by at most 0.42, so close levels or spins may be in the wrong order, and 14 of the 60 came out metastable or at or beyond a band's edge. Against 18 measured binding energies HSE06 missed by 0.21 eV on average and by at most 0.74, nearly always binding too strongly. Other functionals' values weren't checked against measurements. Levels in wide-gap oxides and nitrides are probably less sure, since they move with the share of exact exchange. The large cell moved about 95% of r²SCAN's levels and bindings by 0.09 eV or less, though it tends to move a layered host's further. Searching 61 defects again, with three times the random moves, found a lower state in HSE06 for 5 of them, by 0.2 to 0.5 eV, and at 7 of 183 stable charges.", "definitions": "The two parts are nearest neighbours of their kinds of site, and an interstitial lies beside its partner or on an atom beside it. A binding energy is the separate parts' energy less the pair's, so it's positive where they attract. At a fixed charge the parts share it in the cheapest way that their counted states allow, which may leave a hole (h⁺) or an electron (e⁻) to the crystal. At a given Fermi level each has its own stable charge, and electrons come and go at that level. A neutral defect is the lowest of its neutral state and its charged ones with their carriers given to the crystal, at the band's edge or self-trapped. Each charge has the lowest sites, shape and spin that were found for it, so a level may join states on unlike sites. Levels are thermodynamic. Stable charges, structures and unlabelled values are HSE06's. A level at or just beyond an edge is of a localised state, and may lie inside the real gap, above all where HSE06's is too narrow. Another functional's values are for the same charges, from its own valence band, and may lie outside its own gap. They're left out where no such state was obtained in it, or its lowest isn't counted. A state isn't counted if a carrier has over 30% of its weight spread on the far half of the atoms, so shallow, hydrogen-like levels are missing, and such a donor or acceptor shows as charged across the gap. Nor is one in which the host breaks down at an extreme charge, by joining its anions with more holes than the parts bring or by further atoms leaving their sites, though most that have a milder charge's shape do count, as do most pairs with v_O at +2. Such states weren't searched in full. A state's energy is its cell's less the perfect cell's, with its electrons exchanged at the valence band's top and no reservoir for its atoms. Its nearest atoms are in Å from its middle. An atom's moment is the spin in its share of the cell, which can be a neighbour's dangling bond's. A small v is a vacancy.", "notes_with_values_in_HSE06_unless_they_name_another_method": ["Some of these results are doubtful; see the notes after them."], "band_gap_eV": {"HSE06": 5.66, "PBE0": 6.38, "r2SCAN": 4.68}, "binding_energies": {"at_fixed_charge": [{"reaction": "Ca_Y(0) + Ca_Y(+1) → Ca_Y–Ca_Y(+1)", "doubt": "Undecided, since in HSE06 it would move by -0.6 eV with the rearranged states that aren't counted.", "binding_eV": {"HSE06": 0.7, "PBE0": 0.7}}, {"reaction": "Ca_Y(0) + Ca_Y(0) → Ca_Y–Ca_Y(0)", "doubt": "Undecided, since in HSE06 it would move by -0.5 eV with the rearranged states that aren't counted.", "binding_eV": {"HSE06": 0.68, "PBE0": 0.68}}, {"reaction": "Ca_Y(-1) + Ca_Y(-1) → Ca_Y–Ca_Y(-2)", "binding_eV": {"HSE06": -0.37, "PBE0": -0.37, "r2SCAN": -0.37, "r2SCAN_in_the_large_cell": -0.36}}], "by_fermi_level_in_HSE06": [{"fermi_level": "the host's own trapped hole's", "reaction": "Ca_Y(+1) + Ca_Y(+1) + e⁻ → Ca_Y–Ca_Y(+1)", "doubt": "Undecided, since in HSE06 it would move by -1.4 eV with the rearranged states that aren't counted.", "binding_eV": {"HSE06": 0.45}}, {"fermi_level": "mid-gap", "reaction": "Ca_Y(-1) + Ca_Y(-1) → Ca_Y–Ca_Y(-2)", "binding_eV": {"HSE06": -0.37}}, {"fermi_level": "the conduction band's bottom", "reaction": "Ca_Y(-1) + Ca_Y(-1) → Ca_Y–Ca_Y(-2)", "binding_eV": {"HSE06": -0.37}}], "between_neutral_defects_in_HSE06": {"binding_eV": {"HSE06": 0.68}, "with_their_carriers_in_the_crystal": []}}, "stable_charges_in_HSE06": [1, 0, -2], "charge_transition_levels": [{"transition": "(+1/0)", "above_valence_band_eV": {"HSE06": 0.4, "PBE0": 0.77}, "below_conduction_band_in_HSE06_eV": 5.26}, {"transition": "(0/-2)", "above_valence_band_eV": {"HSE06": 1.13, "PBE0": 1.51, "r2SCAN": 0.34, "r2SCAN_in_the_large_cell": 0.34}, "below_conduction_band_in_HSE06_eV": 4.53}], "levels_of_metastable_charges_between": [{"transition": "(0/-1)", "above_valence_band_eV": {"HSE06": 1.15, "PBE0": 1.53, "r2SCAN": 0.17, "r2SCAN_in_the_large_cell": 0.18}, "below_conduction_band_in_HSE06_eV": 4.5}, {"transition": "(-1/-2)", "above_valence_band_eV": {"HSE06": 1.1, "PBE0": 1.48, "r2SCAN": 0.51, "r2SCAN_in_the_large_cell": 0.5}, "below_conduction_band_in_HSE06_eV": 4.56}], "parts_alone": {"Ca_Y": {"stable_charges_in_HSE06": [1, 0, -1], "charge_transition_levels": [{"transition": "(+1/0)", "above_valence_band_eV": {"HSE06": 0.37, "PBE0": 0.75}, "below_conduction_band_in_HSE06_eV": 5.28}, {"transition": "(0/-1)", "above_valence_band_eV": {"HSE06": 0.6, "PBE0": 0.98}, "below_conduction_band_in_HSE06_eV": 5.06}]}}, "states": [{"method": "HSE06", "charge": 1, "stable_for_fermi_levels_eV": [0.0, 0.4], "net_spin_μB": 1, "structure": "One Ca lies on a 6-fold site of Y, with 5 O at 2.24 to 2.47 Å. One Ca lies on a 6-fold site of Y, with 6 O at 2.19 to 2.61 Å. Those two atoms are 3.82 Å apart. Of the host's other atoms, these have drawn together: O–O from 2.92 to 1.49 Å. Its largest moments, in μB, are 0.77 on O and 0.15 on O.", "energy_eV": {"HSE06": 4075.481}, "of_which_Kumagai_Oba_correction_eV": 0.048, "nearest_atoms": ["Ca -1.22 -0.03 1.47", "Ca 1.22 0.03 -1.47", "O 2.83 1.06 -2.54", "O -2.66 -1.44 2.46", "O -2.24 1.52 2.76", "O 2.69 -1.10 -0.09", "O 0.30 -1.47 -2.97", "O -2.55 0.95 -0.17", "O 0.28 -1.13 2.87", "O -0.18 1.45 -2.71", "O 0.00 -1.57 -0.02", "O 0.49 2.09 -0.04", "O 0.36 3.55 -0.31"], "next_state_found": {"method": "HSE06", "higher_by_eV": {"HSE06": 0.05}, "net_spin_μB": 1, "structure": "One Ca lies on a 6-fold site of Y, with 6 O at 2.22 to 2.39 Å. One Ca lies on a 6-fold site of Y, with 5 O at 2.24 to 2.47 Å. Those two atoms are 4.32 Å apart. Of the host's other atoms, these have drawn together: O–O from 2.92 to 1.49 Å. Of the host's other atoms, these have drawn apart: Y–O from 2.28 to 3.08 Å. Its largest moments, in μB, are 0.78 on O."}}, {"method": "HSE06", "charge": 0, "stable_for_fermi_levels_eV": [0.4, 1.13], "net_spin_μB": 0, "structure": "One Ca lies on a 6-fold site of Y, with 6 O at 2.21 to 2.38 Å. One Ca lies on a 6-fold site of Y, with 5 O at 2.25 to 2.34 Å. Those two atoms are 4.26 Å apart. Of the host's other atoms, these have drawn together: O–O from 2.92 to 1.49 Å. Of the host's other atoms, these have drawn apart: Y–O from 2.28 to 3.05 Å.", "energy_eV": {"HSE06": 4075.877}, "of_which_Kumagai_Oba_correction_eV": 0, "nearest_atoms": ["Ca -1.55 0.05 -1.46", "Ca 1.55 -0.05 1.46", "O 0.18 0.97 -2.49", "O -0.53 -1.54 -0.29", "O -2.82 1.47 -2.66", "O 2.92 1.00 2.91", "O -0.05 1.29 2.48", "O 2.86 -1.56 0.27", "O 2.59 1.40 -0.04", "O 0.49 -1.64 2.81", "O -2.36 1.28 0.36", "O -1.98 -1.87 -0.19", "O -2.38 -1.54 -3.03"], "next_state_found": {"method": "HSE06", "higher_by_eV": {"HSE06": 0.09}, "net_spin_μB": 0, "structure": "One O lies between the sites, with 1 O at 1.49 Å, 2 Ca at 2.19 to 2.83 Å and 1 Y at 2.22 Å. One Ca lies on a 6-fold site of Y, with 6 O at 2.30 to 2.83 Å. One Ca lies 0.45 Å from a 6-fold site of Y, with 6 O at 2.19 to 2.42 Å. A 4-fold site of O is empty, 1.09 Å from the O, 2.31 Å from the Ca and 2.70 Å from the Ca."}}, {"method": "HSE06", "charge": -1, "stable_for_fermi_levels_eV": null, "net_spin_μB": 1, "structure": "One Ca lies on a 6-fold site of Y, with 6 O at 2.30 to 2.49 Å. One Ca lies on a 6-fold site of Y, with 6 O at 2.24 to 2.63 Å. Those two atoms are 3.61 Å apart. Its largest moments, in μB, are 0.84 on O.", "energy_eV": {"HSE06": 4077.032}, "of_which_Kumagai_Oba_correction_eV": 0.195}, {"method": "HSE06", "charge": -2, "stable_for_fermi_levels_eV": [1.13, 5.66], "net_spin_μB": 0, "structure": "One Ca lies on a 6-fold site of Y, with 6 O at 2.27 to 2.44 Å. One Ca lies on a 6-fold site of Y, with 6 O at 2.32 to 2.40 Å. Those two atoms are 3.96 Å apart.", "energy_eV": {"HSE06": 4078.128}, "of_which_Kumagai_Oba_correction_eV": 0.628, "nearest_atoms": ["Ca -1.48 0.00 -1.32", "Ca 1.48 0.00 1.32", "O 0.11 -1.15 -0.17", "O 0.15 1.11 -2.54", "O 0.38 -1.53 2.77", "O -0.05 1.44 2.44", "O 2.60 1.56 -0.10", "O 3.06 -1.41 0.22", "O -2.39 1.45 0.35", "O -2.39 -1.42 -3.01", "O 2.91 1.12 2.88", "O -2.84 -1.53 -0.01", "O -2.81 1.56 -2.64"], "next_state_found": {"method": "HSE06", "higher_by_eV": {"HSE06": 0.09}, "net_spin_μB": 0, "structure": "One Ca lies on a 6-fold site of Y, with 6 O at 2.32 to 2.41 Å. One Ca lies on a 6-fold site of Y, with 6 O at 2.32 to 2.45 Å. Those two atoms are 3.47 Å apart."}}, {"method": "HSE06", "charge": -3, "stable_for_fermi_levels_eV": null, "net_spin_μB": 1, "structure": "One Ca lies on a 6-fold site of Y, with 6 O at 2.29 to 2.40 Å. One Ca lies on a 6-fold site of Y, with 6 O at 2.32 to 2.43 Å. Those two atoms are 3.48 Å apart. No atom near it has a moment of 0.1 μB.", "energy_eV": {"HSE06": 4084.133}, "of_which_Kumagai_Oba_correction_eV": 1.166}, {"method": "HSE06", "charge": -4, "stable_for_fermi_levels_eV": null, "net_spin_μB": 0, "structure": "One Ca lies on a 6-fold site of Y, with 6 O at 2.29 to 2.42 Å. One Ca lies on a 6-fold site of Y, with 6 O at 2.32 to 2.39 Å. Those two atoms are 3.97 Å apart.", "energy_eV": {"HSE06": 4090.333}, "of_which_Kumagai_Oba_correction_eV": 2.045}], "search": {"charges_tried": [-4, -3, -2, -1, 0, 1, 2], "r2SCAN_relaxations_in_the_small_cell": 344, "r2SCAN_relaxations_in_the_main_cell": 47, "HSE06_relaxations": 47}, "host_crystal": {"lattice": "relaxed in r²SCAN", "primitive_cell_Å": ["5.3046 5.3046 5.3046", "5.3046 -5.3046 -5.3046", "-5.3046 5.3046 -5.3046"], "atoms_Å": ["Y 0.0000 0.0000 0.0000", "Y 0.0000 5.3046 0.0000", "Y 0.0000 0.0000 -5.3046", "Y 5.3046 0.0000 0.0000", "Y -2.3069 5.3046 -2.6523", "Y 7.6115 0.0000 -2.6523", "Y 2.3069 0.0000 -2.6523", "Y 2.9977 5.3046 -2.6523", "Y 2.6523 2.9977 0.0000", "Y 2.6523 2.3069 -5.3046", "Y 7.9569 2.3069 0.0000", "Y -2.6523 2.9977 -5.3046", "Y 0.0000 2.6523 -7.6115", "Y 5.3046 2.6523 2.3069", "Y 5.3046 2.6523 -2.9977", "Y 0.0000 2.6523 -2.3069", "O 1.0434 1.4936 -3.9266", "O 4.2612 3.8110 -1.3780", "O -1.0434 3.8110 -3.9266", "O 6.3480 1.4936 -1.3780", "O 1.0434 9.1156 -1.3780", "O 4.2612 -3.8110 -3.9266", "O -1.0434 6.7981 -1.3780", "O 6.3480 -1.4936 -3.9266", "O 1.3780 6.3480 -3.8110", "O 3.9266 -1.0434 -1.4936", "O 1.3780 4.2612 -1.4936", "O 3.9266 1.0434 -3.8110", "O 3.9266 6.3480 3.8110", "O 1.3780 -1.0434 -9.1156", "O 3.9266 4.2612 1.4936", "O 1.3780 1.0434 -6.7981", "O 1.4936 6.6826 1.0434", "O 3.8110 -1.3780 -6.3480", "O 3.8110 6.6826 -1.0434", "O 1.4936 -1.3780 -4.2612", "O 3.8110 3.9266 -4.2612", "O 1.4936 1.3780 -1.0434", "O 1.4936 3.9266 -6.3480", "O 3.8110 1.3780 1.0434"], "static_permittivity_in_r2SCAN_xx_yy_zz": [12.8, 12.8, 12.8], "supercells": {"small": {"atoms": 80, "nearest_image_Å": 10.6}, "main": {"atoms": 160, "nearest_image_Å": 15, "matrix": [[-1, 1, 0], [0, -1, 1], [1, 2, 1]], "k_point": [-0.02, -0.23, -0.25]}, "large": {"atoms": 320, "nearest_image_Å": 18.4}}}, "notes_on_the_results": {"notes_with_values_in_HSE06_unless_they_name_another_method": ["Ca_Y–Ca_Y(+1) has more bonds between the host's anions than at -2, so its further holes may be held by the rearranged host as much as by the defect.", "Ca_Y–Ca_Y(+1) has a state in which atoms of the host have joined or left their sites to take the further holes, which isn't counted. It would lie under the less positive charges for a Fermi level below 0.52 eV. The state that is given lies 0.13 eV above it.", "Ca_Y(+1) has a state in which atoms of the host have joined or left their sites to take the further holes, which isn't counted. It would lie under the less positive charges for a Fermi level below 0.87 eV. The state that is given lies 0.76 eV above it.", "In HSE06 the host traps a hole by itself, 0.13 eV from the band's edge, so a further one that a defect holds no more than 0.05 eV deeper isn't counted."]}, "run_times": ["search of many r²SCAN relaxations, four at a time, in the small cell, 8 runs (80 atoms): 887 to 1,977 s each on 16 vCPUs (AMD EPYC, Intel Xeon).", "r²SCAN relaxation, in the main cell, 48 runs: 56 to 484 s each on 8 vCPUs (AMD EPYC, Intel Xeon).", "HSE06 band edges, in the primitive cell (40 atoms): 18 s on 32 vCPUs (AMD EPYC).", "r²SCAN band edges, in the primitive cell, 2 runs (40 atoms): 7 to 10 s each on 32 vCPUs (AMD EPYC).", "HSE06 relaxation, in the main cell, 48 runs: 6 to 53 s each on one H100.", "r²SCAN relaxation, in the large cell, 6 runs: 5 to 15 s each on one H100.", "PBE0 relaxation, in the main cell, 6 runs: 6 to 27 s each on one H100.", "PBE0 band edges, in the primitive cell (40 atoms): 13 s on 32 vCPUs (AMD EPYC)."]}